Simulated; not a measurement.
{"material": "amorphous SiO₂/largely crystalline HfO₂ with an oxide layer of 50% La and 50% Ra", "family": "dipole layers between amorphous silica and largely crystalline hafnia", "design": {"dopant": "La", "codopant": "Ra", "share": 50}, "added_cations_1e14_per_cm2": {"La": 3.63, "Ra": 3.63}, "method": "Learned potentials made this structure. NEP89 quenched the two films, and PET-MAD relaxed them, and then, with every mass set to 25 u, melted the middle of the stack at 5000 K, held it at 3200 K for 4.5 ps, cooled it to 1400 K in 9 ps and then to 100 K, and relaxed it. r²SCAN at 500 eV (PAW, Γ point, dipole correction) then relaxed it for up to 12 steps, towards 0.12 eV/Å. Atoms tagged 0 stayed where the potentials put them, and those tagged 2 moved as one body. The undoped stacks' and crystalline oxides' values were calculated beforehand in the DFT code, with the same PAW files. A threshold shift is the vacuum step of a blank, which is the same stack with a layer of HfO₂, less this stack's.", "check_against_measurements": "This method missed its check: for six elements, differences between mean shifts were 0.32 V off, where 0.25 was allowed and predicting no change gives 0.44. That supports a large change's direction, and not its size. The other quantities are unchecked. No measured shift was compared for Ra.", "limits": "There is no silicon channel, gate metal or fixed charge, and the layer was put at the interface by hand. The potentials have no explicit long-range electrostatics. PET-MAD's energies favour large dipoles more than r²SCAN's do, so it probably exaggerates differences between layers. The slab's free faces can set its gap. The melt's height is fixed by an assumed volume for each oxide, which the added thickness mostly repeats.", "note": "This is one small glass. Its step scatters from glass to glass by 0.6 to 1.2 V, depending on the layer, so only the mean of many is a prediction. A state's shares are as the DFT code divides it among the atoms, and another division would give other shares.", "zero_of_the_shifts": "The blank only adds HfO₂ to HfO₂, which should shift nothing, yet its vacuum step lies 0.26 ± 0.05 V from that of the stack with no layer, for an unknown cause. So the zero of these shifts is unsure by about that much, and those from the blank were mostly more negative than the measured ones.", "threshold_shift_of_all_cells_V": {"mean": -1.103, "standard_error": 0.084, "cells": 127, "mean_from_the_stack_with_no_layer": -0.842}, "r2SCAN": {"vacuum_step_hafnia_less_silica_eV": -0.355, "slab_gap_eV": 3.941, "highest_filled_state_shares": {"Si": 0.0, "O": 0.94, "Hf": 0.03, "Ra": 0.02, "La": 0.01}, "lowest_empty_state_shares": {"Si": 0.03, "O": 0.54, "Hf": 0.11, "Ra": 0.07, "La": 0.24}, "threshold_shift_V": -0.266, "largest_force_left_eV_per_angstrom": 0.194, "dopants": {"La": {"effective_coordination_number": 4.33, "oxygen_bond_angstrom": 2.374, "share_of_its_oxygens_on_Si": 0.73, "share_of_its_oxygens_on_Hf": 0.13}, "Ra": {"effective_coordination_number": 6.68, "oxygen_bond_angstrom": 2.777, "share_of_its_oxygens_on_Si": 0.23, "share_of_its_oxygens_on_Hf": 0.68}}, "Si_O_Si_bridges": 44, "oxygens_on_one_Si": 9, "O_O_bonds": 0}, "structure_from_the_learned_potentials": {"cell_angstrom": [10.5, 10.5, 30.0], "elements": "Si O O Si Si O O O O Si O O O Si O Si O Si O O O O Si O Si Si Si Si O O Si O O O Si Si Si Si O O O O Si O O O Si O O O O O O O O Si O O O O O O O O O Si O Si O Si O Si O O O Hf O O Hf O Hf Hf Hf O O Hf Hf O Hf O O O Hf O Hf O O O O O Hf Hf O O Hf O Hf O O O O O O Hf Hf O O Hf O O O O O Hf O Hf O O O Hf O Hf O O O Hf Hf O O Hf O O O O Ra O La Ra O O La O La O Ra O O O O O La Ra", "tags": "011110101110101011011100011100110011010010000101001111111101111000100001212211212121211222211211112122212211112111122122121122222212211212112121111111111111111111", "positions_angstrom": [[6.169, 8.598, 8.524], [0.52, 0.428, 11.514], [9.847, 3.148, 9.75], [9.702, 10.16, 10.99], [7.883, 5.712, 11.62], [3.147, 6.063, 6.764], [7.826, 6.084, 13.228], [7.966, 6.501, 6.021], [5.363, 8.262, 9.859], [7.297, 10.112, 13.089], [6.136, 9.385, 12.235], [3.481, 0.656, 8.184], [9.766, 4.97, 14.826], [1.668, 5.991, 7.455], [5.296, 6.944, 12.031], [1.436, 3.488, 6.155], [1.121, 8.913, 13.009], [1.225, 1.503, 12.504], [7.749, 8.847, 8.715], [4.695, 5.069, 13.341], [4.902, 1.209, 10.229], [1.939, 6.915, 11.701], [9.06, 3.06, 6.501], [9.16, 4.525, 7.145], [2.323, 1.757, 8.372], [10.441, 3.905, 11.027], [4.965, 5.198, 11.696], [2.261, 5.988, 10.393], [2.502, 4.258, 5.142], [5.231, 5.897, 5.364], [8.773, 7.826, 9.47], [9.254, 4.845, 11.569], [0.892, 1.212, 8.893], [1.892, 6.64, 8.934], [5.099, 8.415, 11.42], [7.483, 2.072, 14.55], [6.396, 6.218, 6.508], [2.48, 8.205, 12.61], [6.425, 4.864, 7.446], [9.197, 1.808, 7.534], [3.161, 7.575, 13.94], [5.918, 7.503, 7.364], [6.14, 3.351, 6.868], [2.119, 2.193, 6.819], [5.834, 2.175, 7.938], [2.887, 2.745, 9.555], [3.899, 4.96, 5.792], [3.6, 8.981, 11.706], [10.445, 3.09, 5.561], [4.702, 3.563, 6.119], [7.474, 9.494, 14.588], [2.827, 1.687, 12.051], [1.233, 4.767, 10.636], [0.452, 2.933, 12.233], [6.534, 4.928, 11.215], [3.803, 2.271, 10.818], [4.55, 3.437, 11.624], [9.009, 0.685, 9.939], [7.493, 2.953, 5.986], [3.808, 5.551, 10.539], [8.058, 7.029, 10.698], [9.913, 8.751, 10.198], [1.132, 1.098, 14.048], [9.209, 6.753, 8.352], [0.376, 6.528, 6.534], [5.028, 0.92, 8.603], [8.764, 9.898, 12.336], [9.854, 1.72, 9.017], [5.696, 10.062, 8.103], [9.309, 6.097, 6.904], [1.32, 4.409, 7.515], [8.202, 5.062, 14.512], [7.337, 10.167, 23.04], [0.183, 0.821, 19.137], [2.083, 2.432, 24.806], [5.587, 3.803, 23.33], [7.727, 3.394, 19.108], [2.003, 8.804, 21.134], [3.839, 6.387, 24.433], [7.382, 0.695, 18.66], [2.087, 3.802, 23.333], [5.707, 9.825, 19.282], [9.086, 9.054, 23.333], [5.365, 1.118, 20.176], [5.589, 5.242, 24.856], [7.235, 2.217, 20.586], [0.313, 7.448, 20.779], [7.335, 7.642, 22.849], [0.339, 6.388, 24.433], [0.334, 7.64, 22.848], [9.086, 7.683, 24.806], [5.627, 8.846, 21.14], [1.885, 10.088, 19.346], [5.588, 10.492, 24.856], [1.992, 4.918, 19.635], [3.802, 9.055, 19.258], [9.166, 8.822, 21.15], [9.13, 3.482, 21.254], [2.084, 7.682, 24.808], [0.282, 8.739, 19.123], [2.086, 9.052, 23.334], [7.338, 6.388, 24.432], [3.831, 7.64, 22.85], [5.784, 9.579, 17.195], [0.337, 1.139, 24.431], [0.337, 10.166, 23.042], [0.29, 2.137, 20.732], [9.104, 6.234, 21.141], [8.906, 1.014, 20.838], [7.343, 5.731, 15.691], [0.333, 2.39, 22.846], [4.531, 6.226, 16.119], [0.339, 3.529, 19.217], [9.136, 4.779, 19.717], [7.28, 7.275, 20.741], [9.087, 10.492, 24.856], [3.83, 2.39, 22.847], [7.311, 0.194, 16.657], [0.338, 4.918, 23.043], [2.087, 10.491, 24.857], [2.026, 3.568, 21.236], [5.584, 2.433, 24.802], [0.268, 6.03, 19.115], [3.782, 7.449, 20.682], [2.09, 5.24, 24.858], [3.837, 1.139, 24.431], [9.084, 2.433, 24.802], [3.837, 4.917, 23.043], [5.584, 7.683, 24.804], [9.087, 3.804, 23.33], [2.43, 3.88, 14.982], [7.338, 1.14, 24.429], [3.836, 10.166, 23.043], [2.235, 1.116, 20.607], [3.417, 3.502, 19.073], [5.586, 9.054, 23.332], [3.844, 2.44, 20.723], [7.332, 2.392, 22.846], [5.607, 3.446, 21.192], [9.078, 10.032, 19.434], [9.088, 5.242, 24.856], [9.047, 9.804, 17.096], [7.338, 4.919, 23.04], [2.042, 6.26, 21.121], [2.917, 8.039, 16.82], [7.736, 6.062, 19.037], [4.182, 3.037, 14.098], [0.813, 2.173, 16.694], [5.493, 6.373, 20.553], [8.749, 1.406, 15.304], [5.596, 7.052, 14.51], [6.256, 1.831, 15.613], [1.366, 5.78, 14.191], [2.174, 0.051, 17.462], [9.116, 7.158, 17.121], [0.582, 7.595, 15.448], [7.048, 1.223, 13.194], [7.558, 3.61, 14.082], [7.424, 8.682, 19.259], [3.262, 6.351, 18.927], [10.261, 9.643, 14.609], [5.537, 4.869, 18.08]]}, "structure_after_r2SCAN": {"cell_angstrom": [10.5, 10.5, 30.0], "elements": "Si O O Si Si O O O O Si O O O Si O Si O Si O O O O Si O Si Si Si Si O O Si O O O Si Si Si Si O O O O Si O O O Si O O O O O O O O Si O O O O O O O O O Si O Si O Si O Si O O O Hf O O Hf O Hf Hf Hf O O Hf Hf O Hf O O O Hf O Hf O O O O O Hf Hf O O Hf O Hf O O O O O O Hf Hf O O Hf O O O O O Hf O Hf O O O Hf O Hf O O O Hf Hf O O Hf O O O O Ra O La Ra O O La O La O Ra O O O O O La Ra", "tags": "011110101110101011011100011100110011010010000101001111111101111000100001212211212121211222211211112122212211112111122122121122222212211212112121111111111111111111", "positions_angstrom": [[6.169, 8.598, 8.524], [0.529, 0.394, 11.481], [9.853, 3.173, 9.69], [9.688, 10.138, 11.012], [7.863, 5.727, 11.609], [3.147, 6.063, 6.764], [7.848, 6.14, 13.202], [7.966, 6.501, 6.021], [5.362, 8.205, 9.829], [7.275, 10.107, 13.04], [6.127, 9.39, 12.151], [3.481, 0.656, 8.184], [9.782, 5.109, 14.913], [1.668, 5.991, 7.455], [5.247, 6.942, 12.012], [1.436, 3.488, 6.155], [1.164, 9.024, 13.07], [1.211, 1.505, 12.436], [7.749, 8.847, 8.715], [4.519, 5.035, 13.269], [4.908, 1.198, 10.215], [1.946, 6.98, 11.686], [9.06, 3.06, 6.501], [9.16, 4.525, 7.145], [2.323, 1.757, 8.372], [10.415, 3.929, 10.992], [4.916, 5.17, 11.656], [2.24, 6.015, 10.411], [2.502, 4.258, 5.142], [5.231, 5.897, 5.364], [8.771, 7.83, 9.474], [9.208, 4.843, 11.505], [0.892, 1.212, 8.893], [1.892, 6.64, 8.934], [5.076, 8.417, 11.384], [7.436, 2.145, 14.346], [6.396, 6.218, 6.508], [2.47, 8.317, 12.529], [6.425, 4.864, 7.446], [9.197, 1.808, 7.534], [3.286, 7.8, 13.828], [5.918, 7.503, 7.364], [6.14, 3.351, 6.868], [2.119, 2.193, 6.819], [5.834, 2.175, 7.938], [2.914, 2.776, 9.503], [3.899, 4.96, 5.792], [3.578, 9.041, 11.556], [10.445, 3.09, 5.561], [4.702, 3.563, 6.119], [7.222, 9.568, 14.571], [2.806, 1.68, 11.958], [1.21, 4.799, 10.638], [0.406, 2.901, 12.145], [6.505, 4.945, 11.223], [3.81, 2.273, 10.772], [4.57, 3.424, 11.557], [9.021, 0.68, 9.942], [7.493, 2.953, 5.986], [3.78, 5.541, 10.498], [8.025, 7.036, 10.673], [9.918, 8.745, 10.187], [1.205, 1.202, 14.001], [9.209, 6.753, 8.352], [0.376, 6.528, 6.534], [5.028, 0.92, 8.603], [8.744, 9.853, 12.328], [9.854, 1.72, 9.017], [5.696, 10.062, 8.103], [9.309, 6.097, 6.904], [1.32, 4.409, 7.515], [8.243, 5.1, 14.472], [6.902, 10.382, 22.842], [-0.221, 1.027, 18.936], [1.648, 2.646, 24.608], [5.152, 4.018, 23.132], [7.306, 3.636, 18.934], [1.565, 9.04, 20.911], [3.404, 6.601, 24.235], [6.999, 0.938, 18.489], [1.651, 4.016, 23.135], [5.318, 10.11, 19.127], [8.651, 9.268, 23.135], [4.965, 1.378, 20.0], [5.154, 5.456, 24.659], [6.837, 2.452, 20.405], [-0.11, 7.65, 20.606], [6.9, 7.856, 22.651], [-0.096, 6.603, 24.235], [-0.101, 7.855, 22.651], [8.651, 7.898, 24.608], [5.167, 9.096, 20.955], [1.413, 10.25, 19.062], [5.153, 10.706, 24.658], [1.608, 5.173, 19.456], [3.388, 9.38, 19.059], [8.729, 9.019, 20.973], [8.703, 3.699, 21.064], [1.648, 7.896, 24.61], [-0.164, 8.926, 18.971], [1.651, 9.267, 23.136], [6.903, 6.603, 24.234], [3.396, 7.855, 22.652], [5.398, 9.892, 17.041], [-0.098, 1.354, 24.233], [-0.099, 10.381, 22.845], [-0.112, 2.353, 20.507], [8.682, 6.429, 21.001], [8.509, 1.245, 20.651], [7.214, 5.622, 15.608], [-0.102, 2.604, 22.649], [3.96, 6.06, 15.774], [-0.077, 3.751, 19.019], [8.716, 5.011, 19.548], [6.881, 7.499, 20.535], [8.651, 10.706, 24.658], [3.395, 2.604, 22.649], [7.047, 0.35, 16.48], [-0.097, 5.132, 22.846], [1.652, 10.705, 24.659], [1.603, 3.782, 21.041], [5.149, 2.648, 24.604], [-0.133, 6.239, 18.992], [3.371, 7.709, 20.471], [1.654, 5.455, 24.66], [3.402, 1.354, 24.233], [8.649, 2.648, 24.604], [3.402, 5.131, 22.845], [5.149, 7.897, 24.607], [8.652, 4.019, 23.133], [2.344, 3.752, 15.0], [6.902, 1.354, 24.231], [3.401, 10.38, 22.845], [1.846, 1.326, 20.284], [2.993, 3.731, 18.884], [5.151, 9.268, 23.134], [3.416, 2.66, 20.522], [6.897, 2.607, 22.648], [5.181, 3.682, 20.988], [8.659, 10.242, 19.251], [8.653, 5.456, 24.658], [8.681, 9.939, 17.061], [6.902, 5.133, 22.843], [1.653, 6.484, 20.962], [3.158, 8.48, 16.587], [7.383, 6.344, 18.849], [4.042, 2.914, 14.066], [0.417, 2.57, 16.5], [5.078, 6.636, 20.372], [8.592, 1.483, 15.264], [5.483, 6.881, 14.434], [6.102, 1.987, 15.312], [1.754, 5.944, 14.51], [1.49, 0.013, 17.057], [8.956, 7.316, 16.914], [0.751, 7.722, 15.603], [7.09, 1.238, 13.02], [7.727, 3.65, 13.886], [6.983, 8.94, 19.108], [2.858, 6.628, 18.75], [10.566, 9.795, 14.915], [5.167, 5.07, 18.026]]}, "run_times": ["melt and quench of 2 cells with the learned potential PET-MAD, 64 runs (162 atoms): 2,928 to 5,736 s each on 4 vCPUs (AMD EPYC, Intel Xeon).", "r²SCAN relaxation, 128 runs (162 atoms): 255 to 2,929 s each on 16 vCPUs (AMD EPYC, Intel Xeon).", "HSE06 single point, 4 runs (162 atoms): 498 to 577 s each on 16 vCPUs (AMD EPYC)."]}